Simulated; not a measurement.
{"material": "Pt(111) on BaO-ended BaSnO₃(001) (cubic perovskite structure)", "family": "metal films on oxides and halides", "design": {"metal": "Pt(111)", "substrate": "BaSnO3(001):BaO"}, "interface": "Pt(111) on BaO-ended BaSnO₃(001) (cubic perovskite structure)", "metal_structure": "fcc", "model": "A clean film on a clean face, at 0 K. It is strained to a common cell with at least six of its atoms to a layer, and never to a smaller one or a multiple of that, even where the two lattices match, so it usually meets the face at many different sites. The work of adhesion is the work to part them, or twice the metal's surface energy if that is less. The contact angle follows from it by the Young–Dupré equation.", "method": "r²SCAN+rVV10 with PAW at 450 eV, in the DFT code. The learned potential PET-MAD searched for the face's reconstruction and the film's placing, and DFT relaxed the lowest that it found, with the ceramic's lower half held and the film's outer layers rigid. There is no dipole correction. Each material's crystal and surface energy, and an insulator's band edges, were calculated once beforehand, and aren't among this design's timed runs.", "check_against_measurements": {"summary": "The work of adhesion was compared with published wetting, mostly read at second hand (Harding 1970, Ogino 1973, Li 1992, Gladkikh 2015, and others). Nearly all is of liquid drops, whose works were divided by 0.78, the median ratio of the liquids' measured tensions to the calculated surface energies. On 46 pairs, changes were 0.73 J/m² off, against 0.84 for predicting none, but changes of substrate alone were no better than predicting none, and Fe, Co and Ni on silica came out about 1 J/m² too low. So the least change is supported only for a change of metal. A single contact angle, fitted to all pairs, does better, at 0.60. Pairs that reacted in the laboratory were left out, though some are allowed here, such as Ti on MgO. The angle was not scored, and the height and the barrier are unchecked. Three pairs that were found later, on Y₂O₃ and BaTiO₃, were missed by 0.4 to 0.6 J/m², and leave those figures nearly as they are. Only 16 of the listed crystals were compared, so the rest are unchecked, as are films of Sb, Bi and compounds.", "properties": {"work of adhesion": {"bar": "missed, with an error in a change of 0.73 J/m² where at most 0.45 was allowed, and 73% of signs right where 80% were needed", "least_change_taken_as_resolved": "0.8 J/m²"}}, "failed": {"a work of adhesion's change between two substrates": "an error in a change of 0.68 J/m², against a bar of 0.45 and 0.60 for predicting no change"}}, "warnings": ["A barrier below about 1 eV may be no barrier at all, since r²SCAN's Fermi level stops near its own conduction edge, which lies up to 0.8 eV below HSE06's."], "work_of_adhesion_J_per_m2": 0.87, "work_to_part_J_per_m2": 0.87, "work_to_part_before_sides_relax_J_per_m2": 1.21, "work_to_part_by_PET_MAD_J_per_m2": 0.57, "given_back_as_sides_relax_J_per_m2": {"film": 0.16, "ceramic": 0.18}, "contact_angle_degrees": 126, "metal_surface_energy_J_per_m2": 2.1, "ceramic_surface_energy_mean_of_both_faces_J_per_m2": 1.4, "first_layer_above_highest_ceramic_atom_angstrom": 2.51, "first_layer_to_nearest_ceramic_atom": {"Pt–Ba": {"least_angstrom": 3.09, "mean_angstrom": 3.4, "film_atoms": 15, "film_atoms_near_the_least": 6, "near_means_within_angstrom": 0.35}, "Pt–O": {"least_angstrom": 2.11, "mean_angstrom": 3.22, "film_atoms": 15, "film_atoms_near_the_least": 2, "near_means_within_angstrom": 0.35}, "Pt–Sn": {"least_angstrom": 4.45, "mean_angstrom": 5.13, "film_atoms": 15, "film_atoms_near_the_least": 2, "near_means_within_angstrom": 0.35}}, "in_the_top_angstrom_of_a_cell_of_the_bare_face": "1 O and 1 Ba", "area_angstrom2": 101.8, "film_principal_strains": [0.0279, -0.0109], "angle_as_laid_between_film_shortest_in_plane_bond_and_face_shortest_repeat_degrees": 0.0, "k_mesh": [3, 2, 1], "electron_barrier_with_HSE06_edges_eV": 0.66, "ceramic_HSE06_gap_on_its_mesh_eV": 2.64, "barrier_range_over_the_middle_atoms_eV": 0.63, "barrier_definition": "The bulk's HSE06 conduction edge, lined up on the electrostatic potential at the slab's middle atoms, less the slab's r²SCAN+rVV10 Fermi level. The range is the span of those atoms' line-ups. That span is between single sites of a thin, relaxed slab, and isn't the mean's error. In 173 test designs the innermost atoms alone moved the mean by at most about 0.25 eV.", "bulk_HSE06_and_r2SCAN_edges_seconds_on_16_CPUs": 5, "structure_relaxed_by_PET_MAD": {"cell_angstrom": [[-8.237, 0.0, 0.0], [-4.118, -12.355, 0.0], [0.0, 0.0, 26.983]], "elements": ["Ba", "Ba", "Ba", "Ba", "Ba", "Ba", "O", "O", "O", "O", "O", "O", "Sn", "Sn", "Sn", "Sn", "Sn", "Sn", "O", "O", "O", "O", "O", "O", "O", "O", "O", "O", "O", "O", "Ba", "Ba", "Ba", "Ba", "Ba", "Ba", "O", "O", "O", "O", "O", "O", "Sn", "Sn", "Sn", "Sn", "Sn", "Sn", "O", "O", "O", "O", "O", "O", "O", "O", "O", "O", "O", "O", "Pt", "Pt", "Pt", "Pt", "Pt", "Pt", "Pt", "Pt", "Pt", "Pt", "Pt", "Pt", "Pt", "Pt", "Pt", "Pt", "Pt", "Pt", "Pt", "Pt", "Pt", "Pt", "Pt", "Pt", "Pt", "Pt", "Pt", "Pt", "Pt", "Pt", "Pt", "Pt", "Pt", "Pt", "Pt", "Pt", "Pt", "Pt", "Pt", "Pt", "Pt", "Pt", "Pt", "Pt", "Pt", "Pt", "Pt", "Pt", "Pt", "Pt", "Pt", "Pt", "Pt", "Pt", "Pt", "Pt", "Pt", "Pt", "Pt", "Pt"], "positions_angstrom": [[-8.276, -8.18, 11.63], [-8.203, -4.176, 11.626], [-4.081, -8.178, 11.629], [-4.158, -4.176, 11.626], [-8.339, -12.357, 11.692], [-4.02, -12.355, 11.693], [-6.183, -10.054, 12.264], [-6.176, -6.133, 11.636], [-10.294, -10.34, 11.653], [-10.294, -6.21, 11.637], [-2.066, -2.226, 12.235], [-6.175, -1.999, 11.655], [-6.177, -10.297, 9.558], [-6.177, -6.17, 9.613], [-10.295, -10.298, 9.634], [-2.058, -6.182, 9.613], [-2.058, -2.054, 9.565], [-6.177, -2.052, 9.633], [-8.18, -10.329, 9.698], [-8.236, -6.174, 9.552], [-4.173, -10.328, 9.701], [-4.118, -6.174, 9.553], [-4.063, -2.023, 9.697], [-8.29, -2.022, 9.7], [-6.174, -8.28, 9.68], [-6.176, -4.091, 9.56], [-10.294, -8.26, 9.556], [-2.056, -4.071, 9.682], [-2.055, 0.003, 9.862], [-6.175, 0.002, 9.53], [-8.237, -8.237, 7.528], [-8.237, -4.118, 7.528], [-4.118, -8.237, 7.528], [-4.118, -4.118, 7.528], [-4.118, 0.0, 7.528], [0.0, 0.0, 7.528], [-6.178, -10.296, 7.528], [-6.178, -6.177, 7.528], [-10.296, -10.296, 7.528], [-2.059, -6.177, 7.528], [-2.059, -2.059, 7.528], [-6.178, -2.059, 7.528], [-6.177, -10.296, 5.517], [-6.177, -6.178, 5.517], [-10.296, -10.296, 5.517], [-10.296, -6.178, 5.517], [-2.059, -2.06, 5.517], [-6.177, -2.06, 5.517], [-8.236, -10.296, 5.5], [-8.236, -6.178, 5.5], [-4.118, -10.296, 5.5], [-4.118, -6.178, 5.5], [-4.118, -2.059, 5.5], [-8.236, -2.059, 5.5], [-6.177, -8.237, 5.5], [-6.177, -4.119, 5.5], [-10.295, -8.237, 5.5], [-2.059, -4.119, 5.5], [-2.059, -0.0, 5.5], [-6.177, -0.0, 5.5], [-8.96, -4.915, 14.742], [-3.455, -4.92, 14.748], [-10.324, -7.371, 14.701], [-6.205, -4.876, 14.71], [-4.845, -7.35, 14.738], [-3.449, -9.848, 14.71], [-7.571, -7.344, 14.746], [-6.195, -9.91, 14.255], [-4.829, -12.324, 14.767], [-8.952, -9.846, 14.708], [-7.57, -12.324, 14.769], [-2.074, -2.405, 14.229], [-10.318, -12.306, 14.744], [-4.832, -2.426, 14.694], [-7.565, -2.425, 14.695], [-8.977, -3.217, 16.917], [-3.439, -3.218, 16.921], [-2.09, -5.71, 17.009], [-6.207, -3.259, 16.982], [-4.84, -5.721, 17.003], [-3.465, -8.193, 16.978], [-7.578, -5.717, 17.003], [-6.208, -8.246, 16.948], [-4.857, -10.65, 16.941], [-8.951, -8.194, 16.98], [-7.559, -10.65, 16.943], [-6.206, -13.157, 16.982], [-10.326, -10.666, 16.998], [-8.947, -13.137, 17.003], [-11.7, -13.136, 17.003], [-0.717, -1.607, 19.217], [-3.462, -1.607, 19.217], [-2.09, -4.078, 19.217], [-6.208, -1.607, 19.217], [-4.835, -4.078, 19.217], [-3.462, -6.549, 19.217], [-7.581, -4.078, 19.217], [-6.208, -6.549, 19.217], [-4.835, -9.02, 19.217], [-8.953, -6.549, 19.217], [-7.581, -9.02, 19.217], [-6.208, -11.491, 19.217], [-10.326, -9.02, 19.217], [-8.953, -11.491, 19.217], [-11.699, -11.491, 19.217], [-8.953, -4.901, 21.483], [-3.462, -4.901, 21.483], [-10.326, -7.372, 21.483], [-6.208, -4.901, 21.483], [-4.835, -7.372, 21.483], [-3.462, -9.843, 21.483], [-7.581, -7.372, 21.483], [-6.208, -9.843, 21.483], [-4.835, -12.314, 21.483], [-8.953, -9.843, 21.483], [-7.581, -12.314, 21.483], [-2.09, -2.43, 21.483], [-10.326, -12.314, 21.483], [-4.835, -2.43, 21.483], [-7.581, -2.43, 21.483]]}, "structure_relaxed_by_DFT": {"cell_angstrom": [[-8.237, 0.0, 0.0], [-4.118, -12.355, 0.0], [0.0, 0.0, 26.983]], "elements": ["Ba", "Ba", "Ba", "Ba", "Ba", "Ba", "O", "O", "O", "O", "O", "O", "Sn", "Sn", "Sn", "Sn", "Sn", "Sn", "O", "O", "O", "O", "O", "O", "O", "O", "O", "O", "O", "O", "Ba", "Ba", "Ba", "Ba", "Ba", "Ba", "O", "O", "O", "O", "O", "O", "Sn", "Sn", "Sn", "Sn", "Sn", "Sn", "O", "O", "O", "O", "O", "O", "O", "O", "O", "O", "O", "O", "Pt", "Pt", "Pt", "Pt", "Pt", "Pt", "Pt", "Pt", "Pt", "Pt", "Pt", "Pt", "Pt", "Pt", "Pt", "Pt", "Pt", "Pt", "Pt", "Pt", "Pt", "Pt", "Pt", "Pt", "Pt", "Pt", "Pt", "Pt", "Pt", "Pt", "Pt", "Pt", "Pt", "Pt", "Pt", "Pt", "Pt", "Pt", "Pt", "Pt", "Pt", "Pt", "Pt", "Pt", "Pt", "Pt", "Pt", "Pt", "Pt", "Pt", "Pt", "Pt", "Pt", "Pt", "Pt", "Pt", "Pt", "Pt", "Pt", "Pt"], "positions_angstrom": [[-8.273, -8.181, 11.555], [-8.197, -4.166, 11.554], [-4.076, -8.184, 11.554], [-4.154, -4.17, 11.554], [-8.33, -12.352, 11.592], [-4.025, -12.352, 11.594], [-6.184, -10.144, 11.953], [-6.178, -6.139, 11.595], [-10.296, -10.32, 11.606], [-10.296, -6.213, 11.6], [-2.062, -2.182, 11.958], [-6.178, -2.03, 11.61], [-6.178, -10.287, 9.625], [-6.177, -6.174, 9.589], [-10.295, -10.293, 9.6], [-2.059, -6.177, 9.59], [-2.06, -2.06, 9.634], [-6.177, -2.058, 9.602], [-8.194, -10.316, 9.631], [-8.237, -6.176, 9.527], [-4.162, -10.316, 9.634], [-4.118, -6.176, 9.528], [-4.077, -2.033, 9.63], [-8.278, -2.033, 9.631], [-6.177, -8.264, 9.609], [-6.177, -4.098, 9.528], [-10.296, -8.252, 9.526], [-2.059, -4.087, 9.616], [-2.059, 0.006, 9.775], [-6.178, 0.002, 9.524], [-8.237, -8.237, 7.528], [-8.237, -4.118, 7.528], [-4.118, -8.237, 7.528], [-4.118, -4.118, 7.528], [-4.118, 0.0, 7.528], [0.0, 0.0, 7.528], [-6.178, -10.296, 7.528], [-6.178, -6.177, 7.528], [-10.296, -10.296, 7.528], [-2.059, -6.177, 7.528], [-2.059, -2.059, 7.528], [-6.178, -2.059, 7.528], [-6.177, -10.296, 5.517], [-6.177, -6.178, 5.517], [-10.296, -10.296, 5.517], [-10.296, -6.178, 5.517], [-2.059, -2.06, 5.517], [-6.177, -2.06, 5.517], [-8.236, -10.296, 5.5], [-8.236, -6.178, 5.5], [-4.118, -10.296, 5.5], [-4.118, -6.178, 5.5], [-4.118, -2.059, 5.5], [-8.236, -2.059, 5.5], [-6.177, -8.237, 5.5], [-6.177, -4.119, 5.5], [-10.295, -8.237, 5.5], [-2.059, -4.119, 5.5], [-2.059, -0.0, 5.5], [-6.177, -0.0, 5.5], [-8.963, -4.913, 14.56], [-3.453, -4.926, 14.566], [-10.322, -7.365, 14.501], [-6.204, -4.881, 14.511], [-4.85, -7.353, 14.551], [-3.442, -9.855, 14.5], [-7.564, -7.346, 14.557], [-6.193, -9.907, 14.054], [-4.833, -12.311, 14.586], [-8.953, -9.848, 14.497], [-7.561, -12.312, 14.588], [-2.08, -2.394, 14.084], [-10.314, -12.299, 14.552], [-4.839, -2.417, 14.491], [-7.561, -2.419, 14.496], [-8.96, -3.255, 16.7], [-3.419, -3.251, 16.69], [-2.076, -5.761, 16.805], [-6.188, -3.28, 16.771], [-4.826, -5.753, 16.796], [-3.446, -8.23, 16.764], [-7.563, -5.751, 16.794], [-6.194, -8.291, 16.714], [-4.842, -10.674, 16.724], [-8.94, -8.231, 16.766], [-7.542, -10.673, 16.721], [-6.191, -13.218, 16.755], [-10.309, -10.685, 16.788], [-8.936, -13.168, 16.79], [-11.682, -13.167, 16.789], [-0.697, -1.662, 18.983], [-3.442, -1.662, 18.983], [-2.069, -4.132, 18.983], [-6.188, -1.662, 18.983], [-4.815, -4.132, 18.983], [-3.442, -6.604, 18.983], [-7.56, -4.132, 18.983], [-6.188, -6.604, 18.983], [-4.815, -9.074, 18.983], [-8.933, -6.604, 18.983], [-7.56, -9.074, 18.983], [-6.188, -11.545, 18.983], [-10.306, -9.074, 18.983], [-8.933, -11.545, 18.983], [-11.679, -11.545, 18.983], [-8.933, -4.956, 21.249], [-3.442, -4.956, 21.249], [-10.306, -7.427, 21.249], [-6.188, -4.956, 21.249], [-4.815, -7.427, 21.249], [-3.442, -9.898, 21.249], [-7.56, -7.427, 21.249], [-6.188, -9.898, 21.249], [-4.815, -12.369, 21.249], [-8.933, -9.898, 21.249], [-7.56, -12.369, 21.249], [-2.069, -2.485, 21.249], [-10.306, -12.369, 21.249], [-4.815, -2.485, 21.249], [-7.56, -2.485, 21.249]]}, "notes_on_the_results": {"warnings": ["The ceramic's top, from which the height is taken, is at its highest O, and 0.30 Å above the bare face's. Of the atoms in its outer 1 Å, 2 of 6 O have risen by 0.30 Å. The rest have kept their heights within 0.1 Å."]}, "run_times": ["search of a film's placings with PET-MAD (120 atoms): 101 s on 16 vCPUs (AMD EPYC).", "r²SCAN+rVV10 relaxation of a slab, 5 runs (60 to 120 atoms): 51 to 487 s each on 16 vCPUs (AMD EPYC, Intel Xeon).", "r²SCAN+rVV10 levels of a slab (120 atoms): 94 s on 16 vCPUs (AMD EPYC)."]}